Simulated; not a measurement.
{"material": "amorphous Ge₁₄Te₈₆", "family": "selector and phase-change alloys", "design": {"base": "Te", "second": "Ge", "second_percent": 14, "third": null, "third_percent": 0, "fourth": null, "fourth_percent": 0}, "nominal_atomic_percent": {"Ge": 14.0, "Te": 86.0}, "method": "One cell of this glass, which learned potentials quenched from the melt and DFT then relaxed. One cell's values scatter about the glass's. The melts were cooled under a load, which was chosen to bring six trial glasses near their measured densities. So fast a quench leaves more disorder than a real glass has, and the composition may really crystallise or unmix. VASP then calculated the cells in r²SCAN+rVV10 at one k-point, without spin. A cell counts as relaxed if no force is over 0.15 eV/Å. A learned potential proposes how the ions follow a strain or a field, and directions in which it slides are pinned. That can leave one cell's modulus a fifth too high. The moduli are Voigt's averages, an upper bound. Neighbours are counted within 0.4 Å of the sum of their covalent radii but not across four-membered rings, and their means are over the atoms. The mean bond length averages each kind of bond's median. The formation energy is from the elements' crystals and molecules, whose runs had their own cutoff and k-meshes, with no correction. The electrons' responses are plain r²SCAN's. The spectrum is of independent electrons on a finer mesh, with the empty bands raised by HSE06's shift. Tauc's line is fitted where α is 100,000 to 400,000 per cm. The index is at 1550 nm, from that spectrum alone. The index leaves out the defects' absorption, below the Tauc gap or under 0.25 eV in r²SCAN. A nearly gapless cell's index can be a fifth from the others'.", "check_against_measurements": {"summary": "Against measurements on chalcogenide films and glasses, this method's mean error, and its root-mean-square error in a change, were: density 3% low and 4% (32 cases, and 1 with no value); Young's modulus 14% low and 20% (32 cases); index 7% high and 11% (18 cases); dielectric constant κ 4% high and 24% (8 cases, and 2 with no value); Tauc gap 22% low and 29% (27 cases). Over amorphous materials of all sorts, they were 1% high and 2% for 50 bond lengths, and 1% high and 13% for 53 coordination numbers. Between like materials the Tauc gap did no better than predicting no change. There were too few cases to judge dielectric constant κ. No formation energy or thermal conductivity was compared.", "properties": {"density": {"bar": "met", "least_change_taken_as_resolved": "10%"}, "Young's modulus": {"bar": "missed, with an error in a change of 20%, against a bar of 13% and 44% for predicting no change", "least_change_taken_as_resolved": "22%"}, "refractive index": {"bar": "missed, with an error in a change of 11%, against a bar of 3.5% and 22% for predicting no change", "least_change_taken_as_resolved": "13%"}, "mean bond length": {"bar": "missed, with an error in a change of 2.7% among films, against a bar of 2% and 22% for predicting no change", "least_change_taken_as_resolved": "4%"}, "mean coordination number": {"bar": "missed, with an error in a change of 13% (15% among films), against a bar of 10% and 69% for predicting no change", "least_change_taken_as_resolved": "17%"}}, "failed": {"Tauc gap, between like materials": "an error in a change of 29%, against a bar of 9% and 24% for predicting no change"}}, "atoms_in_the_cell": {"Ge": 14, "Te": 86}, "density_g_per_cm3": 5.53, "youngs_modulus_gpa": 19.433, "mean_coordination": 2.52, "mean_bond_length_angstrom": 2.757, "formation_energy_ev_per_atom": 0.093, "refractive_index": 4.763, "tauc_gap_ev": 0.616, "bulk_modulus_gpa": 15.713, "shear_modulus_gpa": 7.509, "hse06_gap_between_levels_at_gamma_ev": 0.792, "failures": ["It gave no response to a field. The electrons didn't reach self-consistency."], "structure_from_the_learned_potential": {"cubic_cell_side_angstrom": 15.146, "positions_angstrom": {"Ge": [[4.317, 11.369, 7.848], [1.767, 10.778, 5.222], [0.279, 3.342, 5.963], [9.559, 10.692, 4.138], [0.297, 12.328, 2.091], [11.704, 3.804, 1.201], [1.807, 6.953, 5.368], [1.409, 0.848, 1.157], [8.047, 10.647, 7.873], [7.875, 8.363, 6.845], [13.188, 7.076, 5.965], [14.052, 3.119, 2.018], [11.722, 3.488, 6.262], [9.169, 1.006, 2.136]], "Te": [[14.772, 6.303, 4.067], [10.796, 14.827, 3.688], [3.811, 4.874, 0.225], [9.07, 10.381, 10.284], [4.895, 9.313, 9.35], [7.651, 8.871, 4.284], [6.827, 14.182, 5.912], [3.333, 10.41, 14.677], [13.792, 1.158, 13.251], [4.411, 10.984, 5.238], [1.452, 6.207, 0.926], [12.103, 6.333, 0.721], [4.94, 3.332, 11.471], [12.104, 4.897, 12.014], [2.425, 1.575, 13.894], [2.201, 12.511, 8.753], [10.567, 10.725, 13.804], [13.784, 0.808, 9.269], [6.883, 14.954, 2.753], [8.053, 4.359, 11.612], [4.555, 4.962, 3.456], [11.048, 5.796, 5.191], [1.172, 1.166, 7.352], [4.304, 14.697, 9.632], [13.902, 0.585, 0.883], [2.464, 13.68, 1.633], [6.706, 5.691, 9.456], [11.704, 9.631, 3.079], [0.755, 13.097, 5.979], [9.964, 13.983, 9.541], [6.739, 5.186, 5.29], [13.72, 6.693, 8.506], [11.052, 8.536, 9.739], [5.4, 7.497, 7.195], [6.398, 12.934, 8.493], [7.522, 10.001, 0.727], [2.531, 6.735, 9.676], [12.469, 9.004, 12.758], [5.13, 2.0, 2.37], [1.028, 9.957, 2.87], [13.713, 11.959, 0.199], [3.626, 12.206, 12.567], [14.733, 6.923, 12.277], [1.464, 2.54, 3.104], [3.67, 7.606, 3.603], [14.001, 13.436, 3.907], [2.76, 2.411, 9.56], [3.867, 1.857, 5.501], [9.597, 2.615, 7.498], [0.8, 14.542, 12.734], [11.269, 13.153, 12.565], [7.739, 5.555, 0.99], [6.575, 2.477, 6.175], [13.795, 13.192, 9.062], [10.118, 0.209, 15.029], [14.953, 4.358, 14.83], [14.632, 9.421, 14.591], [9.026, 12.552, 2.38], [1.073, 4.479, 10.686], [12.713, 9.615, 5.872], [5.892, 7.509, 12.632], [13.624, 3.861, 8.072], [13.393, 9.76, 8.776], [6.27, 2.269, 14.93], [4.143, 14.17, 5.226], [3.655, 5.735, 12.629], [1.497, 8.742, 11.387], [9.814, 6.371, 12.327], [7.705, 13.462, 13.57], [9.992, 14.976, 6.928], [9.439, 3.555, 2.653], [10.109, 11.703, 6.531], [9.826, 7.396, 1.932], [1.405, 8.944, 7.027], [5.931, 7.668, 0.3], [11.114, 2.862, 13.842], [8.147, 0.903, 12.375], [2.453, 4.881, 6.788], [5.165, 11.449, 1.285], [13.883, 12.482, 11.742], [6.64, 1.278, 10.004], [11.237, 0.971, 10.679], [12.767, 1.752, 4.639], [8.938, 5.981, 7.723], [4.782, 0.055, 14.076], [6.281, 11.637, 12.008]]}}, "structure_relaxed_by_dft": {"cubic_cell_side_angstrom": 15.326, "positions_angstrom": {"Ge": [[4.389, 11.522, 8.154], [1.747, 10.975, 5.328], [0.293, 3.574, 5.868], [9.564, 10.657, 4.188], [0.512, 12.586, 2.08], [11.752, 3.808, 1.256], [1.661, 7.111, 5.328], [1.519, 0.96, 0.985], [8.169, 10.864, 8.011], [7.81, 8.567, 7.037], [13.199, 6.991, 5.947], [14.19, 2.991, 1.447], [11.611, 3.402, 6.138], [9.316, 0.934, 2.329]], "Te": [[14.858, 6.449, 3.988], [10.678, 15.075, 4.228], [3.814, 4.463, 0.091], [9.317, 10.589, 10.384], [4.967, 9.464, 9.659], [7.652, 8.845, 4.45], [6.821, 14.402, 6.078], [3.619, 10.555, 14.739], [14.333, 0.689, 12.802], [4.444, 11.162, 5.492], [1.619, 5.992, 0.843], [12.056, 6.332, 0.583], [5.081, 3.638, 11.477], [12.344, 4.783, 12.143], [2.618, 1.782, 13.975], [2.303, 12.825, 8.929], [10.363, 11.144, 13.907], [14.257, 0.553, 9.768], [6.908, 15.281, 2.87], [8.944, 4.178, 10.85], [4.77, 5.263, 3.406], [11.171, 5.685, 4.952], [1.418, 1.44, 7.197], [4.274, 14.832, 9.834], [14.294, 0.486, 0.436], [2.646, 14.036, 1.67], [6.791, 5.641, 9.592], [11.762, 9.556, 3.281], [0.72, 13.31, 5.94], [10.319, 14.216, 10.103], [6.566, 5.185, 5.536], [13.733, 6.514, 8.469], [11.309, 8.594, 10.32], [5.364, 7.649, 7.514], [6.458, 13.174, 8.695], [7.636, 10.062, 0.95], [2.57, 7.028, 10.063], [12.17, 9.128, 13.098], [5.333, 2.192, 2.239], [1.3, 10.219, 2.87], [14.156, 12.061, 0.159], [4.08, 12.3, 12.568], [14.319, 7.06, 12.155], [0.952, 2.523, 3.059], [3.636, 7.765, 3.703], [14.175, 13.393, 3.865], [2.951, 2.817, 9.729], [3.595, 1.782, 5.386], [9.418, 2.596, 7.356], [1.452, 14.747, 12.861], [11.731, 13.386, 12.905], [7.703, 5.712, 0.865], [6.081, 2.521, 6.422], [13.832, 13.177, 9.284], [10.601, 0.091, 0.219], [14.943, 4.663, 14.819], [14.962, 9.431, 15.121], [8.804, 12.384, 2.419], [1.162, 4.706, 10.81], [12.519, 9.482, 6.093], [6.225, 7.331, 12.639], [13.626, 3.701, 7.832], [13.617, 9.513, 8.964], [6.587, 2.29, 14.969], [4.154, 14.095, 5.353], [3.683, 6.043, 12.545], [0.943, 9.263, 12.702], [9.943, 6.05, 12.63], [7.812, 14.146, 13.788], [9.873, 15.146, 7.392], [9.498, 3.51, 2.646], [10.104, 11.865, 6.473], [9.818, 7.378, 1.871], [1.284, 9.076, 7.059], [5.926, 7.751, 0.087], [11.37, 2.538, 14.25], [8.364, 1.553, 12.377], [2.232, 5.143, 6.867], [5.329, 11.666, 1.263], [14.038, 12.196, 11.808], [6.669, 1.378, 10.136], [11.549, 1.27, 10.569], [12.72, 1.525, 4.648], [9.13, 6.575, 8.089], [5.134, 0.059, 14.068], [6.786, 11.931, 12.342]]}}, "run_times": ["melt and quench on a learned NEP in LAMMPS, and an anneal on PET-MAD-S 1.6, 6 runs (100 atoms): 632 to 961 s each on 4 vCPUs (AMD EPYC, Intel Xeon).", "r²SCAN+rVV10 relaxation in VASP, 6 runs (100 atoms): 755 to 2,289 s each on 16 vCPUs (AMD EPYC, Intel Xeon).", "a step, with no result, 4 runs: 75 to 12,120 s each on 16 vCPUs (AMD EPYC, Intel Xeon).", "r²SCAN+rVV10 elastic constants in VASP, 6 runs (100 atoms): 879 to 3,059 s each on 16 vCPUs (AMD EPYC, Intel Xeon).", "HSE06 levels in VASP, 4 runs (100 atoms): 199 to 289 s each on 16 vCPUs (AMD EPYC).", "r²SCAN optical spectrum in VASP, 4 runs (100 atoms): 688 to 1,380 s each on 16 vCPUs (AMD EPYC)."]}